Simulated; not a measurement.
{"material": "amorphous B₀.₈Ba₀.₂O₁.₄ on monolayer WSe₂", "family": "amorphous insulators on monolayer channels", "design": {"channel": "WSe2", "host": "B", "guest": "Ba", "share": 0.2, "nitrogen": 0}, "what": "one cell of amorphous B₀.₈Ba₀.₂O₁.₄", "formula": "Ba10B40O70", "method": "Quenched from the melt with the learned potential PET-MAD, which also gave the vibrations, and relaxed with its cell in r²SCAN (our DFT code). The gap with vibrations is from one snapshot, so its difference from the gap at rest is noisy. A gap is at Γ. It passes over one filled level for every 20 anions, and up to as many empty ones that are spread over fewer than ten atoms. The optical permittivity is from r²SCAN in VASP.", "check_against_measurements": {"summary": "This method failed its check, against 20 barriers for holes by photoemission on MoS₂ and WS₂ of one or more layers. A change of insulator was 1.31 eV off (root mean square), where 0.5 was allowed and predicting no change gives 1.28. The values were 1.0 eV off, and the worst, one each of TiO₂ and ZnO, 2.5 eV. Three changes of channel on silica were 0.95 eV off, against 0.57. Six conduction edges by internal photoemission were from 0.4 eV too low to 1.4 eV too high. These figures are from before hydrogen was tethered to the anions in the melt. The channel's gap, which the barrier for electrons subtracts, is unchecked, as are the density, the permittivity and the bonds.", "properties": {}}, "caveats": ["By our own rule, a cell is partly crystallised if its cations' strongest Bragg peak is over half a perfect crystal's. Glassy ones have 0.15 to 0.4 of it, and some lie between.", "The hybrid's gaps of these glasses can miss those of real films by about 2 eV either way. Silica's is 9.9 eV against a measured 8.9 (Afanas'ev and Stesmans, 2000)."], "quench_ps": 14.4, "partly_crystallised": false, "density_g_cm3": 2.789, "optical_permittivity_zz": 2.35, "gap_ev": {"r2scan": 5.042, "hse06": 6.097, "dielectric_dependent_pbe0": 8.507, "dielectric_dependent_pbe0_with_vibrations": 8.202}, "cations": {"B": {"anions_around": 3.0, "median_bond_angstrom": 1.379}, "Ba": {"anions_around": 7.2, "median_bond_angstrom": 2.808}}, "largest_force_left_ev_angstrom": 0.079, "structure_from_learned_potential": {"lattice_angstrom": [[12.382, 0.0, 0.0], [0.0, 12.382, 0.0], [0.0, 0.0, 12.382]], "sites_fractional": [["O", 0.683, 0.9292, 0.6149], ["B", 0.82, 0.3667, 0.8882], ["O", 0.7057, 0.1062, 0.5408], ["O", 0.4416, 0.599, 0.035], ["B", 0.5695, 0.5188, 0.297], ["O", 0.054, 0.7206, 0.8728], ["B", 0.2749, 0.8649, 0.945], ["Ba", 0.5322, 0.0422, 0.8148], ["O", 0.7948, 0.1244, 0.2556], ["B", 0.8274, 0.551, 0.6462], ["O", 0.333, 0.67, 0.379], ["O", 0.8898, 0.3382, 0.82], ["O", 0.41, 0.1216, 0.3418], ["Ba", 0.388, 0.4662, 0.874], ["O", 0.6037, 0.7848, 0.0771], ["O", 0.1396, 0.4791, 0.2086], ["O", 0.0662, 0.3126, 0.1301], ["O", 0.4023, 0.0887, 0.9844], ["B", 0.4062, 0.1603, 0.6358], ["B", 0.1797, 0.2945, 0.6474], ["O", 0.0875, 0.6242, 0.7106], ["O", 0.1669, 0.2028, 0.7046], ["O", 0.8687, 0.77, 0.0578], ["O", 0.9343, 0.9327, 0.1444], ["O", 0.9043, 0.0765, 0.8338], ["B", 0.103, 0.7461, 0.9776], ["B", 0.4726, 0.7876, 0.6132], ["Ba", 0.6674, 0.3046, 0.6637], ["B", 0.1119, 0.4078, 0.1275], ["B", 0.4383, 0.3954, 0.3698], ["O", 0.7058, 0.7133, 0.3148], ["B", 0.7163, 0.0653, 0.2303], ["O", 0.7773, 0.6911, 0.4915], ["B", 0.4409, 0.1958, 0.4387], ["B", 0.2969, 0.0535, 0.0038], ["O", 0.5001, 0.6051, 0.32], ["O", 0.5391, 0.4163, 0.3263], ["B", 0.1024, 0.6376, 0.8191], ["O", 0.1209, 0.4088, 0.3852], ["B", 0.9307, 0.0368, 0.9369], ["O", 0.3337, 0.7119, 0.7713], ["O", 0.8548, 0.5247, 0.5408], ["O", 0.9813, 0.1027, 0.0053], ["B", 0.7514, 0.6103, 0.2747], ["O", 0.7495, 0.3962, 0.9544], ["B", 0.9883, 0.6686, 0.6771], ["O", 0.3644, 0.4805, 0.3743], ["B", 0.3795, 0.8121, 0.7829], ["O", 0.9982, 0.9324, 0.3234], ["B", 0.6303, 0.8443, 0.9991], ["B", 0.6064, 0.0949, 0.4854], ["O", 0.5658, 0.9936, 0.472], ["O", 0.7233, 0.1336, 0.7814], ["O", 0.8158, 0.5575, 0.3567], ["O", 0.2343, 0.3814, 0.6957], ["B", 0.2203, 0.677, 0.398], ["B", 0.1407, 0.4948, 0.3162], ["O", 0.6375, 0.0059, 0.2057], ["O", 0.1416, 0.4498, 0.0236], ["O", 0.2572, 0.0064, 0.2752], ["O", 0.4053, 0.302, 0.4092], ["O", 0.1378, 0.3084, 0.546], ["B", 0.817, 0.5903, 0.4596], ["Ba", 0.5341, 0.845, 0.279], ["O", 0.6531, 0.8974, 0.9156], ["O", 0.9718, 0.7648, 0.6378], ["O", 0.2554, 0.9538, 0.0107], ["Ba", 0.6701, 0.5759, 0.0223], ["Ba", 0.8208, 0.8077, 0.7918], ["O", 0.7295, 0.5154, 0.6828], ["B", 0.7415, 0.0227, 0.6052], ["B", 0.3502, 0.1948, 0.9862], ["B", 0.6605, 0.5537, 0.7707], ["O", 0.6933, 0.857, 0.4334], ["O", 0.5758, 0.4875, 0.7913], ["O", 0.8982, 0.6048, 0.71], ["O", 0.9195, 0.7722, 0.2461], ["Ba", 0.9959, 0.1303, 0.2093], ["O", 0.8102, 0.6316, 0.1746], ["O", 0.8357, 0.0315, 0.6641], ["B", 0.8183, 0.0854, 0.7652], ["B", 0.6216, 0.8995, 0.5174], ["O", 0.5568, 0.187, 0.4545], ["B", 0.7275, 0.7542, 0.4149], ["B", 0.8669, 0.7251, 0.1584], ["O", 0.3742, 0.7535, 0.149], ["O", 0.2433, 0.1519, 0.0114], ["O", 0.1603, 0.5597, 0.8755], ["Ba", 0.0682, 0.259, 0.9122], ["O", 0.2195, 0.7749, 0.9558], ["O", 0.6881, 0.6445, 0.8234], ["O", 0.4178, 0.6905, 0.6006], ["O", 0.0533, 0.8289, 0.0376], ["O", 0.6616, 0.5367, 0.2428], ["O", 0.1997, 0.49, 0.5404], ["O", 0.3839, 0.2892, 0.9635], ["O", 0.1558, 0.5974, 0.3521], ["B", 0.3299, 0.066, 0.312], ["B", 0.4076, 0.6774, 0.0906], ["B", 0.1518, 0.4029, 0.4892], ["B", 0.9466, 0.8825, 0.2432], ["O", 0.5415, 0.8153, 0.537], ["O", 0.4987, 0.1975, 0.6784], ["O", 0.3587, 0.8769, 0.8692], ["O", 0.1705, 0.0122, 0.6637], ["O", 0.1114, 0.6432, 0.0425], ["O", 0.4522, 0.8485, 0.7067], ["O", 0.9072, 0.9286, 0.9524], ["B", 0.2221, 0.0994, 0.6869], ["B", 0.1374, 0.5538, 0.9865], ["O", 0.1803, 0.7694, 0.4301], ["O", 0.3336, 0.11, 0.7074], ["B", 0.2463, 0.4761, 0.6377], ["B", 0.3971, 0.5844, 0.3589], ["B", 0.9414, 0.8658, 0.0463], ["B", 0.3532, 0.6526, 0.6795], ["Ba", 0.1729, 0.8133, 0.2115], ["Ba", 0.0603, 0.909, 0.526], ["O", 0.3159, 0.5492, 0.6812], ["O", 0.3777, 0.1594, 0.5293]]}, "structure_after_r2scan": {"lattice_angstrom": [[11.832, 0.226, 0.014], [0.226, 11.721, -0.949], [0.014, -0.949, 12.643]], "sites_fractional": [["O", 0.6571, 0.9208, 0.6347], ["B", 0.8885, 0.3913, 0.8149], ["O", 0.7079, 0.078, 0.5495], ["O", 0.4606, 0.5878, 0.0141], ["B", 0.5768, 0.5004, 0.2655], ["O", 0.0365, 0.7031, 0.8772], ["B", 0.2691, 0.8647, 0.9522], ["Ba", 0.5135, 0.0644, 0.8184], ["O", 0.7883, 0.1881, 0.3089], ["B", 0.8306, 0.5447, 0.6214], ["O", 0.324, 0.6807, 0.3375], ["O", 0.8917, 0.3369, 0.7216], ["O", 0.4083, 0.1313, 0.3497], ["Ba", 0.4059, 0.4296, 0.8496], ["O", 0.6096, 0.7977, 0.0622], ["O", 0.1492, 0.5097, 0.2114], ["O", 0.068, 0.3292, 0.1328], ["O", 0.4174, 0.0807, 0.0261], ["B", 0.3938, 0.1921, 0.6434], ["B", 0.1646, 0.2574, 0.5781], ["O", 0.1011, 0.5983, 0.7121], ["O", 0.1496, 0.1532, 0.6065], ["O", 0.8643, 0.7659, 0.0818], ["O", 0.9275, 0.9483, 0.1776], ["O", 0.8724, 0.0575, 0.8662], ["B", 0.0921, 0.7463, 0.9786], ["B", 0.4545, 0.7653, 0.6093], ["Ba", 0.6821, 0.3031, 0.6419], ["B", 0.1207, 0.4236, 0.1279], ["B", 0.4532, 0.4031, 0.3716], ["O", 0.7085, 0.6901, 0.3144], ["B", 0.723, 0.106, 0.2915], ["O", 0.7861, 0.6731, 0.484], ["B", 0.446, 0.2093, 0.4538], ["B", 0.3028, 0.0605, 0.0328], ["O", 0.4951, 0.5908, 0.2708], ["O", 0.554, 0.4087, 0.3173], ["B", 0.0988, 0.6132, 0.8207], ["O", 0.1088, 0.4115, 0.3575], ["B", 0.8936, 0.0404, 0.9748], ["O", 0.3527, 0.6827, 0.7759], ["O", 0.8572, 0.4949, 0.5172], ["O", 0.9445, 0.1209, 0.0397], ["B", 0.766, 0.5821, 0.2613], ["O", 0.8894, 0.4359, 0.9118], ["B", 0.0106, 0.659, 0.6695], ["O", 0.3694, 0.4876, 0.3636], ["B", 0.3796, 0.7967, 0.7881], ["O", 0.9761, 0.9662, 0.3595], ["B", 0.62, 0.8544, 0.9862], ["B", 0.6005, 0.0768, 0.4996], ["O", 0.539, 0.9815, 0.4953], ["O", 0.7087, 0.1517, 0.7939], ["O", 0.8283, 0.5234, 0.3366], ["O", 0.2148, 0.3429, 0.6501], ["B", 0.216, 0.7028, 0.3884], ["B", 0.1351, 0.5115, 0.318], ["O", 0.6587, 0.0221, 0.2757], ["O", 0.1571, 0.446, 0.0253], ["O", 0.2242, 0.0651, 0.2687], ["O", 0.4304, 0.3261, 0.4351], ["O", 0.1252, 0.2828, 0.4815], ["B", 0.8257, 0.5614, 0.4416], ["Ba", 0.5465, 0.8464, 0.273], ["O", 0.6297, 0.9075, 0.9079], ["O", 0.0112, 0.7612, 0.642], ["O", 0.2508, 0.9606, 0.0306], ["Ba", 0.7057, 0.5703, 0.0041], ["Ba", 0.8334, 0.8144, 0.7986], ["O", 0.7256, 0.5269, 0.6595], ["B", 0.7304, 0.0047, 0.6226], ["B", 0.3713, 0.1923, 0.0067], ["B", 0.6776, 0.5575, 0.7662], ["O", 0.6851, 0.8436, 0.4497], ["O", 0.6114, 0.476, 0.7965], ["O", 0.9067, 0.6058, 0.6834], ["O", 0.9191, 0.7842, 0.2654], ["Ba", 0.9933, 0.1776, 0.244], ["O", 0.8354, 0.6127, 0.1758], ["O", 0.8273, 0.0152, 0.6845], ["B", 0.8005, 0.0836, 0.7879], ["B", 0.5997, 0.8825, 0.5313], ["O", 0.5638, 0.1784, 0.4719], ["B", 0.7286, 0.7356, 0.4174], ["B", 0.874, 0.7214, 0.1744], ["O", 0.3783, 0.7645, 0.1312], ["O", 0.2549, 0.1699, 0.0292], ["O", 0.1576, 0.5345, 0.8737], ["Ba", 0.0554, 0.2357, 0.9291], ["O", 0.2102, 0.7719, 0.9485], ["O", 0.7042, 0.6556, 0.827], ["O", 0.4005, 0.6609, 0.5914], ["O", 0.0415, 0.8437, 0.0415], ["O", 0.6743, 0.5078, 0.2114], ["O", 0.1973, 0.4709, 0.5235], ["O", 0.4198, 0.2669, 0.9603], ["O", 0.145, 0.6119, 0.3858], ["B", 0.3121, 0.1023, 0.3133], ["B", 0.4193, 0.6768, 0.0714], ["B", 0.1424, 0.3905, 0.455], ["B", 0.9355, 0.9044, 0.2726], ["O", 0.5227, 0.7908, 0.5343], ["O", 0.4808, 0.2429, 0.6968], ["O", 0.3539, 0.8737, 0.877], ["O", 0.1447, 0.0784, 0.7701], ["O", 0.1082, 0.6488, 0.0416], ["O", 0.4353, 0.8371, 0.7068], ["O", 0.8672, 0.932, 0.9931], ["B", 0.2044, 0.1197, 0.6997], ["B", 0.1398, 0.546, 0.9845], ["O", 0.1848, 0.8114, 0.4197], ["O", 0.321, 0.1351, 0.7055], ["B", 0.2417, 0.4431, 0.6146], ["B", 0.3937, 0.5853, 0.3241], ["B", 0.9241, 0.873, 0.0733], ["B", 0.3559, 0.6183, 0.6751], ["Ba", 0.1726, 0.8357, 0.2082], ["Ba", 0.0421, 0.9344, 0.5457], ["O", 0.323, 0.5075, 0.6698], ["O", 0.3716, 0.1852, 0.5366]]}, "run_times": ["r²SCAN and HSE06 on the channel in our DFT code, 2 runs (3 to 12 atoms): 24 to 45 s each on 16 vCPUs (AMD EPYC, Intel Xeon).", "melt, quench and vibrations of the glass with PET-MAD, 6 runs (120 atoms): 1,248 to 2,331 s each on 4 vCPUs (AMD EPYC, Intel Xeon).", "r²SCAN relaxation of the glass in our DFT code, 6 runs (120 atoms): 449 to 1,392 s each on 16 vCPUs (AMD EPYC, Intel Xeon).", "levels of the glass in our DFT code, once with HSE06 and twice with dielectric-dependent PBE0, 6 runs (120 atoms): 232 to 1,377 s each on 16 vCPUs (AMD EPYC, Intel Xeon).", "melt and quench of the film with PET-MAD, 16 runs (156 atoms): 1,257 to 3,129 s each on 4 vCPUs (AMD EPYC, Intel Xeon).", "relaxation of the sheet on the film with PET-MAD and D3, 16 runs (192 atoms): 306 to 1,503 s each on 4 vCPUs (AMD EPYC, Intel Xeon).", "r²SCAN+rVV10 relaxation of the stack in our DFT code, 16 runs (192 atoms): 70 to 248 s each on 16 vCPUs (AMD EPYC, Intel Xeon)."]}